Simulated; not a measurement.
{"formula": "Y3Bi2Se", "space_group": "Immm", "property": "optical response and colour of a metal", "method": {"name": "r²SCAN+rVV10", "program": "dft", "known_error": "In our tests on 21 metals, its reflectance near 633 nm missed the measured one by 4 percentage points in the median, but by 19 to 28 in copper, TiN and AuAl₂, and in an earlier test by 38 in VN."}, "notes": ["The spectrum is that of independent particles, without local fields or spin–orbit coupling. The free electrons' damping isn't calculated, but taken as 0.1 eV. The transitions between bands are smeared by 0.1 eV, and their lifetimes, which would smooth peaks and dips, are left out.", "A reflectance is a flat surface's at normal incidence, and the colour is that of its mirror reflection in daylight. They and ε are means over polarisations. The film is free-standing and has that mean ε, and the sunlight is AM1.5G. The sphere is far smaller than the wavelength, and a value for a range is a mean over photon energy.", "The lowest plasmon is taken as the first energy at which ε₁ rises through zero with an ε₂ under 2, or under 5 if that zero is sharp. The strongest peak of energy loss can lie far higher."], "values": {"unscreened_plasma_energy_of_free_electrons_eV": 3.69, "least_unscreened_plasma_energy_over_polarisations_eV": 3.43, "polarisation_of_plasmon_and_onset": "along a", "lowest_plasmon_eV": 1.1, "interband_onset_eV": null, "width_of_clear_window_above_plasmon_eV": 0.0, "reflectance_percent": {"450 nm": 37, "550 nm": 38, "633 nm": 35, "650 nm": 34}, "permittivity_at_633_nm": {"ε1": 10, "ε2": 8.1}, "interband_ε2": {"0.5 eV": 9.4, "0.75 eV": 3.4, "1 eV": 2.2, "1.25 eV": 3.1, "1.5 eV": 4.7, "2 eV": 8.3, "3 eV": 11, "5 eV": 9.0}, "colour_CIELAB": {"L*": 67, "a*": -3, "b*": 0, "C*": 3}, "sunlight_absorbed_by_an_opaque_piece_percent": 62, "daylight_through_a_10_nm_film_percent": 38, "width_of_hyperbolic_range_eV": 0.0, "absorption_of_a_small_sphere_in_water_um2_per_um3": {"400 to 700 nm": 11, "700 to 1350 nm": 9.6}, "mean_interband_ε2_from_800_to_2500_nm": 3.8}, "structure": {"cell": {"a": 4.322, "b": 6.14, "c": 12.958}, "sites": [["Y", "2a", 0, 0, 0], ["Y", "4i", 0, 0, 0.3431], ["Bi", "4j", 0.5, 0, 0.17], ["Se", "2d", 0.5, 0, 0.5]], "relaxed_in": "r²SCAN+rVV10", "starting_structure": "a guess, made by putting other elements into a known structure and scaling its cell"}, "ground_state": {"method": "r²SCAN+rVV10", "program": "dft", "energy_above_hull_meV_per_atom": 19, "magnetic_order": "none"}, "notes_on_the_results": {"notes": ["The free electrons' plasma energy is 3.69 eV (3.8 along a, 3.8 along b and 3.4 along c). The plasmon is given for light polarised along a, where the crystal conducts best. With the transitions between bands, the lowest plasmon lies at 1.10 eV, where that polarisation's ε₁ rises through zero and ε₂, with the free electrons' part, is 2.9. With such a loss a zero counts only if its width is under a fifth of its energy, and this one's width is 0.18 eV, which depends on the assumed damping. By axis, the lowest plasmons are: 1.10 eV along a, 1.04 eV along b and 1.06 eV along c.", "Up to 8 eV, the mean ε₂ of the transitions between bands has local peaks of 11 at 2.5 eV and 8.8 at 6.2 eV. For light polarised along a, the ε₂ of the transitions between bands is already over 1 at 0.3 eV, the lowest energy that is looked at, so no onset is given. It is over 1 at the plasmon, so no clear window, in which it would stay under 1, opens there.", "Between 0.5 and 5 eV, a small sphere of it in water absorbs with its most prominent peak at 0.98 eV, where its cross-section for each volume is 26 μm² per μm³ and ε is −4.3 + 3.5i for the polarisation that absorbs most. By 5 eV that cross-section has risen further, to 48. The sphere's plasmon needs ε₁ near −3.5 and a small ε₂.", "From 5.52 eV to 6.19 eV, ε₁ is negative for one polarisation and positive for another, and that is the widest of several such stretches. But to count as hyperbolic it has to be larger in size than ε₂ in both, and no such range is 0.05 eV wide. Within that stretch it comes nearest at 6.04 eV, where ε is −1.7 + 8.2i along a, 1.8 + 8.4i along b and 0.18 + 7.4i along c."]}, "run_times": {"this_property": ["r²SCAN+rVV10 single point with independent-particle optics (6 atoms, 360 k-points, 180-point k-mesh for the optics, 105 bands, k·p interpolation between the k-points): 75 s on 4 vCPUs (AMD EPYC)."]}}